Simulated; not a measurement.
{"formula": "BaCaCo2F8", "space_group": "P-1", "property": "band gap", "method": {"name": "HSE06, without phonons or spin–orbit coupling", "program": "dft", "known_error": "In our tests on 44 magnetic insulators of 3d metals, HSE06 missed the measured gap, mostly an edge of absorption, by 0.7 eV on average, and was usually too wide."}, "notes": ["Whether the gap is direct is judged in the zone of the magnetic cell, which is twice as large as the crystal's primitive cell and folds its bands.", "Excitations within a partly filled d shell can absorb light far below this gap.", "The remaining notes are on the crystal's structure and ground state.", "r²SCAN+U can choose the wrong magnetic order, or give one to a crystal that really has none."], "structure": {"cell": {"a": 4.018, "b": 5.278, "c": 8.448, "alpha": 84.27, "beta": 89.78, "gamma": 82.49}, "sites": [["Ba", "1a", 0, 0, 0], ["Ca", "1b", 0, 0, 0.5], ["Co", "2i", 0.4321, 0.4559, 0.6911], ["F", "2i", 0.0641, 0.701, 0.3106], ["F", "2i", 0.121, 0.7631, 0.7399], ["F", "2i", 0.4461, 0.2611, 0.4898], ["F", "2i", 0.447, 0.2822, 0.9082]], "relaxed_in": "r²SCAN+U (U = 2.3 eV on Co)", "starting_structure": "a calculated one from the Alexandria database"}, "values": {"band_gap_eV": 5.43, "gap_type": "indirect, but nearly direct", "least_direct_gap_eV": 5.45, "sizes_of_the_largest_moments_within_atomic_spheres_μB": {"Co": 2.61}}, "ground_state": {"method": "r²SCAN+U", "program": "dft", "energy_above_hull_meV_per_atom": 82, "band_gap_eV": 4.37, "magnetic_order": "antiferromagnetic"}, "run_times": {"this_property": ["HSE06 single point with band energies (24 atoms, 18 k-points, bands at 7 k-points, spin-polarised): 58 s on 16 vCPUs (AMD EPYC)."]}}